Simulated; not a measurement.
{"formula": "AgScSnSe3", "space_group": "Cmcm", "property": "band gap under pressure", "method": {"name": "r²SCAN, from cells of slightly less and more volume with the shape and atoms relaxed, at 0 K", "program": "dft", "known_error": "In our tests of r²SCAN on nine mostly stiff crystals without moments, the gap's dE/d ln V was on average 1.0 eV from the measured one and its dE/dP 7 meV per GPa, though a soft crystal's error per GPa can be many times that."}, "notes": ["The slopes leave out spin–orbit coupling, which can change them.", "The remaining notes are on the crystal's structure and ground state.", "r²SCAN puts Cu's and Ag's filled d levels too high, so such a compound's gap is typically 0.6 to 1.1 eV too narrow, and can close."], "caution": "Some of these results are doubtful; see the notes after them.", "values": {"gap_slope_with_pressure_meV_per_GPa": -159, "gap_slope_with_log_volume_eV": 5.43, "least_direct_gap_slope_with_log_volume_eV": null, "hydrostatic_bulk_modulus_GPa": 34.1}, "structure": {"cell": {"a": 3.925, "b": 14.35, "c": 10.698}, "sites": [["Ag", "4c", 0, 0.3345, 0.25], ["Sc", "4a", 0, 0, 0], ["Sn", "4c", 0, 0.6765, 0.25], ["Se", "4c", 0, 0.0422, 0.25], ["Se", "8f", 0, 0.371, 0.0195]], "relaxed_in": "r²SCAN", "starting_structure": "a calculated one from the Open Quantum Materials Database"}, "ground_state": {"method": "r²SCAN", "program": "dft", "energy_above_hull_meV_per_atom": 50, "band_gap_eV": 0.95, "band_gap_with_spin_orbit_eV": 0.93, "magnetic_order": "none"}, "notes_on_the_results": {"notes": ["With 2% less and more volume (steps of 0.02 in ln V), and the shape and atoms relaxed, the pressure changes by +0.71 and −0.65 GPa, which is a bulk modulus of 34.1 GPa. Each 1% of volume changes a by 0.25%, b by 0.72% and c by 0.03%.", "The r²SCAN gap changes by −108 meV when squeezed and by +109 meV when stretched, so dE/d ln V is 5.43 eV and dE/dP is −159.1 meV per GPa.", "The least direct gap changes by 0 meV when squeezed and by −18 meV when stretched. Those make no single slope. The squeezed side alone gives a dE/d ln V of −0.02 eV and the stretched side −0.92, and neither counts as a result.", "The remaining notes are on the crystal's structure and ground state.", "The crystal's relaxation moved far from the starting structure."]}, "run_times": {"this_property": ["r²SCAN relaxation in a fixed cell, 6 runs (12 atoms, 144 k-points): from 12 s to 24 s (both of those: 4 steps) on 16 vCPUs (Intel Xeon), summing to 1.8 min.", "r²SCAN single point with band energies, 2 runs (12 atoms, 96 k-points, bands at 34 k-points): 26 s each on 4 vCPUs (Intel Xeon).", "r²SCAN single point with band energies (12 atoms, 48 k-points, bands at 57 k-points): 11 s on 16 vCPUs (Intel Xeon).", "Together these used 35 vCPU-minutes."]}}